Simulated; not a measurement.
{"formula": "Ba5Bi2P", "space_group": "C2/c", "property": "band gap", "method": {"name": "HSE06, without phonons or spin–orbit coupling", "program": "dft", "known_error": "In our tests HSE06 closed several narrow gaps, of up to 0.3 eV, and an optical one of 0.75 eV. A zero can also be false where the real crystal has a lower symmetry."}, "caution": "The crystal's structure or ground state is in some doubt; see the notes after the results.", "structure": {"cell": {"a": 18.837, "b": 8.087, "c": 9.197, "beta": 93.84}, "sites": [["Ba", "4e", 0, 0.0796, 0.25], ["Ba", "8f", 0.0911, 0.3716, 0.9271], ["Ba", "8f", 0.2219, 0.0679, 0.307], ["Bi", "8f", 0.1026, 0.2121, 0.5676], ["P", "4c", 0.25, 0.25, 0]], "relaxed_in": "r²SCAN+rVV10", "starting_structure": "a calculated one from the Alexandria database"}, "values": {"band_gap_eV": 0.0}, "ground_state": {"method": "r²SCAN+rVV10", "program": "dft", "energy_above_hull_meV_per_atom": 58, "band_gap_eV": 0.0, "band_gap_with_spin_orbit_eV": 0.0, "magnetic_order": "ferromagnetic", "kind_of_order_is_decided_in_this_method": false}, "notes_on_the_results": {"notes": ["The valence and conduction bands overlap, by at least 0.19 eV.", "It isn't counted as a half-metal in HSE06: the majority spin has a gap of 0.22 eV, but the Fermi level lies at or beyond its lower edge.", "The remaining notes are on the crystal's structure and ground state.", "The crystal lies 58 meV per atom above another structure of this formula, one built by analogy with a form of Ba₅Bi₂As, in space group Pnma.", "The magnetic order is undecided, since a rougher run with opposed spins, which are slight within the atomic spheres, ended near or below parallel spins and wasn't followed up. DFT often gives a metal weak moments that the real one lacks, so this one's may not be real.", "The ground state's bands, in r²SCAN+rVV10, touch or overlap only slightly, and that functional can close a real gap."]}, "run_times": {"this_property": ["HSE06 single point with band energies (16 atoms, 18 k-points, bands at 7 k-points, spin-polarised): 47 s on 32 vCPUs (AMD EPYC)."]}}